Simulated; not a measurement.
{"formula": "CsI", "space_group": "Pm-3m", "property": "the optical frequencies, with the atoms that move in each", "method": {"name": "lattice dynamics at Γ, starting from the crystal as relaxed in LAK", "program": "VASP 6.6.1", "run_in": "LAK", "as_run": ["VASP calculated the vibrations at Γ from displacements in LAK, for the relaxed crystal."], "in_general": "The harmonic frequencies at the zone centre of the primitive cell are calculated in the ground state's own method and magnetic order, for a metal or an insulator. They leave out the longitudinal shift, anharmonicity and the rest of the zone, so they can't show that a crystal is stable. Against 15 or more crystals' measurements, r²SCAN's and HSE06's highest frequency was typically 2 or 3% off, more if soft. Our DFT code gives the force constants, or VASP the forces on displaced atoms, from which our own scripts take them. The scripts impose the crystal's symmetry and the acoustic sum rule, and find the modes."}, "notes": ["VASP calculated the vibrations at Γ from displacements in LAK, for the relaxed crystal."], "values": {"lowest_optical_vibration_at_Γ_in_cm⁻¹": 61, "highest_vibration_at_Γ_without_the_longitudinal_shift_in_cm⁻¹": 61}, "structure": {"cell": {"a": 4.62}, "sites": [["Cs", "1a", 0, 0, 0], ["I", "1b", 0.5, 0.5, 0.5]], "relaxed_in": "LAK", "starting_structure": "a measured one from the Crystallography Open Database"}, "notes_on_the_results": {"notes": ["Optical vibrations at Γ in cm⁻¹: 61 (×3). Its kinetic energy is 51% I and 49% Cs. In a polar crystal these are the transverse frequencies.", "Each element's frequency in cm⁻¹, if one of its atoms moved in every primitive cell, all in step, with the other atoms held, as a root mean square over sites and directions: Cs 43 and I 44. The root mean square of all the frequencies at Γ, with the three acoustic ones as zero, is 43 cm⁻¹."]}, "run_times": {"this_calculation": ["VASP, LAK forces in one displaced cell for Γ phonons, 2 runs (2 atoms, 5×5×5 k-mesh): 21 to 30 s each on 16 vCPUs (Intel Xeon)."]}}